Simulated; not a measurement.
{"material": "amorphous SiO₂/largely crystalline HfO₂ with an oxide layer of 50% Gd and 50% Y", "family": "dipole layers between amorphous silica and largely crystalline hafnia", "design": {"dopant": "Y", "codopant": "Gd", "share": 50}, "added_cations_1e14_per_cm2": {"Gd": 3.63, "Y": 3.63}, "method": "Learned potentials made this structure. NEP89 quenched the two films, and PET-MAD relaxed them, and then, with every mass set to 25 u, melted the middle of the stack at 5000 K, held it at 3200 K for 4.5 ps, cooled it to 1400 K in 9 ps and then to 100 K, and relaxed it. r²SCAN in VASP at 420 eV (PAW, Γ point, dipole correction) then relaxed it for up to 12 steps, towards 0.12 eV/Å. Atoms tagged 0 stayed where the potentials put them, and those tagged 2 moved as one body. A threshold shift is the vacuum step of a blank, which is the same stack with a layer of HfO₂, less this stack's. The learned potential is poor for open 4f shells, so it melted Y in place of Gd, and only the DFT relaxation tells the two apart. There Gd is trivalent, with its 4f electrons held in the core, so their levels are left out of the gap. Our DFT code has no PAW file of Eu, Gd or Yb with 4f in the core, so VASP calculated these cells. The undoped ones are our DFT code's.", "check_against_measurements": "This method missed its check: for six elements, differences between mean shifts were 0.32 V off, where 0.25 was allowed and predicting no change gives 0.44. That supports a large change's direction, and not its size. The other quantities are unchecked. Measured with Gd alone, in other stacks: about −0.35 V from a cap of unknown dose, though +0.11 V without the gate's silicon overlayer (Caraveo-Frescas et al., Applied Physics Letters, 2012). Measured with Y alone, in other stacks: −0.14 V for 0.1 nm of its oxide, and −0.22 V for 0.7 nm (Zheng et al., IEEE Transactions on Electron Devices, 2022).", "limits": "There is no silicon channel, gate metal or fixed charge, and the layer was put at the interface by hand. The potentials have no explicit long-range electrostatics. PET-MAD's energies favour large dipoles more than r²SCAN's do, so it probably exaggerates differences between layers. The slab's free faces can set its gap. The melt's height is fixed by an assumed volume for each oxide, which the added thickness mostly repeats.", "note": "This is one small glass. Its step scatters from glass to glass by 0.6 to 1.2 V, depending on the layer, so only the mean of many is a prediction. A state's shares are of its weight inside VASP's PAW spheres, and another division would give other shares.", "zero_of_the_shifts": "The blank only adds HfO₂ to HfO₂, which should shift nothing, yet its vacuum step lies 0.26 ± 0.05 V from that of the stack with no layer, for an unknown cause. So the zero of these shifts is unsure by about that much, and those from the blank were mostly more negative than the measured ones.", "threshold_shift_of_all_cells_V": {"mean": -0.5, "standard_error": 0.072, "cells": 128, "mean_from_the_stack_with_no_layer": -0.236}, "r2SCAN": {"vacuum_step_hafnia_less_silica_eV": -0.101, "slab_gap_eV": 3.884, "highest_filled_state_shares": {"O": 0.92, "Si": 0.0, "Hf": 0.08, "Gd": 0.0, "Y": 0.0}, "lowest_empty_state_shares": {"O": 0.45, "Si": 0.52, "Hf": 0.0, "Gd": 0.0, "Y": 0.02}, "threshold_shift_V": -1.165, "largest_force_left_eV_per_angstrom": 0.097, "dopants": {"Gd": {"effective_coordination_number": 5.68, "oxygen_bond_angstrom": 2.324, "share_of_its_oxygens_on_Si": 0.18, "share_of_its_oxygens_on_Hf": 0.86}, "Y": {"effective_coordination_number": 5.36, "oxygen_bond_angstrom": 2.261, "share_of_its_oxygens_on_Si": 0.47, "share_of_its_oxygens_on_Hf": 0.53}}, "Si_O_Si_bridges": 45, "oxygens_on_one_Si": 7, "O_O_bonds": 0}, "structure_from_the_learned_potentials": {"cell_angstrom": [10.5, 10.5, 29.0], "elements": "O O Si O O O O O O Si Si O Si Si Si O O O Si O O O Si O O O Si Si O O Si O O O Si O Si O O Si O O O O O Si O Si O Si Si O O Si Si Si O O O O O Si O O O O Si Si O O O O Hf O O Hf Hf O O Hf O O O Hf O O O O O O O O O Hf O O O Hf Hf O O Hf O Hf O O Hf O Hf O Hf O O O Hf O Hf Hf O O O O O Hf Hf O Hf Hf Hf Hf O O O O O O Hf O O O O Hf O O Gd O O O O Y O O O Gd O Gd Y O O Gd Y O Y O", "tags": "01111011100000101111101111100001011011100010001001100011011011101101010121122121111122211211222211222111122221212111122222112112111111221122222211111111111111111111", "positions_angstrom": [[4.499, 5.243, 8.093], [1.772, 2.285, 9.81], [6.752, 7.689, 12.12], [5.496, 8.677, 11.606], [10.083, 4.768, 15.463], [5.368, 9.921, 7.923], [8.456, 4.15, 13.51], [9.63, 0.598, 9.712], [9.897, 6.146, 10.711], [0.792, 3.009, 8.744], [7.914, 2.068, 6.469], [8.447, 5.785, 8.602], [2.76, 0.124, 5.729], [0.438, 2.083, 5.959], [8.746, 6.822, 9.824], [2.792, 8.955, 5.315], [9.726, 6.478, 13.389], [9.261, 8.356, 9.427], [0.201, 6.354, 12.097], [7.469, 7.099, 10.788], [1.102, 7.661, 12.034], [0.823, 3.657, 5.574], [4.04, 8.428, 10.862], [5.972, 1.067, 9.923], [7.763, 9.916, 10.977], [8.01, 2.011, 11.301], [1.625, 1.812, 11.373], [3.788, 9.513, 8.116], [1.086, 4.467, 8.025], [6.609, 2.054, 5.464], [2.963, 7.455, 6.146], [3.106, 8.774, 12.148], [4.731, 3.863, 5.839], [5.386, 4.816, 10.728], [4.238, 5.432, 9.704], [4.02, 1.155, 5.31], [2.529, 4.471, 11.838], [1.047, 9.708, 13.861], [7.567, 8.399, 13.31], [8.201, 5.135, 7.146], [9.337, 1.757, 5.716], [6.716, 5.608, 6.576], [0.049, 2.031, 11.782], [8.079, 3.522, 7.173], [2.84, 0.066, 7.348], [6.01, 0.874, 8.339], [4.113, 6.998, 10.14], [5.057, 2.26, 5.997], [9.622, 5.495, 6.375], [9.475, 1.998, 10.569], [5.259, 5.053, 12.362], [3.342, 8.028, 7.623], [1.396, 0.926, 5.269], [5.08, 5.308, 6.564], [1.398, 9.294, 12.303], [9.016, 5.355, 14.349], [7.493, 1.018, 7.66], [1.975, 0.282, 11.664], [8.592, 1.038, 14.937], [1.676, 6.366, 6.163], [2.856, 4.754, 10.248], [6.891, 0.778, 11.205], [9.843, 3.163, 9.518], [4.261, 6.503, 5.766], [3.619, 9.503, 9.731], [8.044, 6.131, 15.402], [0.707, 5.04, 6.512], [9.273, 9.668, 10.387], [0.707, 1.94, 7.541], [5.65, 3.894, 13.383], [5.08, 1.998, 7.609], [1.082, 5.009, 12.262], [9.051, 4.594, 22.192], [6.998, 10.049, 17.598], [10.276, 6.942, 18.533], [3.8, 2.007, 23.298], [7.3, 2.008, 23.3], [4.214, 8.412, 18.097], [5.549, 5.957, 23.673], [3.886, 7.79, 19.949], [2.253, 9.828, 20.05], [4.548, 3.993, 17.657], [8.37, 1.906, 18.318], [9.069, 0.588, 16.941], [0.296, 8.731, 21.916], [9.052, 3.152, 23.722], [3.799, 8.73, 21.913], [5.052, 6.366, 16.354], [5.364, 9.701, 20.096], [3.804, 6.008, 21.714], [2.663, 3.512, 15.277], [0.041, 0.24, 18.349], [7.294, 8.729, 21.915], [9.044, 9.843, 22.2], [7.298, 6.01, 21.714], [9.045, 0.708, 23.672], [0.412, 1.693, 16.223], [1.466, 5.801, 18.794], [5.547, 9.846, 22.203], [7.304, 3.48, 21.906], [2.049, 3.15, 23.716], [0.51, 8.863, 19.074], [5.278, 2.028, 19.505], [5.384, 0.676, 16.377], [9.017, 3.788, 20.142], [0.3, 6.011, 21.713], [5.552, 4.596, 22.191], [5.548, 0.712, 23.679], [0.296, 7.253, 23.303], [8.964, 9.185, 19.908], [3.798, 7.254, 23.302], [3.734, 0.494, 17.492], [9.044, 8.398, 23.727], [3.683, 5.961, 18.93], [7.256, 3.089, 19.511], [2.0, 4.387, 20.114], [5.709, 5.845, 18.291], [0.298, 2.007, 23.296], [2.047, 5.954, 23.669], [3.802, 3.478, 21.904], [2.048, 0.708, 23.669], [0.296, 0.76, 21.713], [3.314, 8.66, 15.142], [7.108, 8.799, 19.265], [7.294, 7.254, 23.304], [1.995, 5.811, 16.844], [1.005, 3.606, 16.184], [2.047, 9.842, 22.197], [3.211, 7.477, 16.661], [3.871, 3.649, 19.454], [3.657, 5.267, 12.689], [5.654, 4.497, 20.078], [2.512, 2.086, 19.364], [7.369, 7.24, 17.883], [3.805, 0.76, 21.715], [2.047, 8.397, 23.725], [3.819, 0.558, 19.47], [7.251, 4.505, 18.071], [7.295, 0.76, 21.716], [0.3, 3.48, 21.902], [5.545, 8.401, 23.731], [2.051, 4.594, 22.191], [9.048, 5.956, 23.671], [5.55, 3.154, 23.717], [0.222, 2.379, 19.612], [6.078, 2.404, 15.731], [5.962, 9.753, 15.132], [1.867, 7.444, 19.89], [6.138, 0.823, 12.601], [9.29, 9.733, 13.912], [9.092, 9.192, 16.003], [5.995, 6.423, 12.808], [3.861, 0.839, 14.972], [4.626, 4.134, 15.491], [0.326, 4.086, 18.061], [9.002, 5.602, 17.421], [7.27, 2.435, 13.843], [1.597, 8.708, 17.322], [5.844, 7.2, 19.843], [7.108, 8.09, 15.853], [4.488, 9.893, 13.592], [10.21, 9.567, 11.712], [2.039, 10.463, 15.959], [2.568, 2.872, 12.159]]}, "structure_after_r2SCAN": {"cell_angstrom": [10.5, 10.5, 29.0], "elements": "O O Si O O O O O O Si Si O Si Si Si O O O Si O O O Si O O O Si Si O O Si O O O Si O Si O O Si O O O O O Si O Si O Si Si O O Si Si Si O O O O O Si O O O O Si Si O O O O Hf O O Hf Hf O O Hf O O O Hf O O O O O O O O O Hf O O O Hf Hf O O Hf O Hf O O Hf O Hf O Hf O O O Hf O Hf Hf O O O O O Hf Hf O Hf Hf Hf Hf O O O O O O Hf O O O O Hf O O Gd O O O O Y O O O Gd O Gd Y O O Gd Y O Y O", "tags": "01111011100000101111101111100001011011100010001001100011011011101101010121122121111122211211222211222111122221212111122222112112111111221122222211111111111111111111", "positions_angstrom": [[4.499, 5.243, 8.093], [1.789, 2.263, 9.77], [6.824, 7.568, 12.094], [5.572, 8.558, 11.599], [10.244, 4.509, 15.296], [5.368, 9.921, 7.923], [8.629, 4.096, 13.314], [9.734, 0.521, 9.704], [9.97, 6.014, 10.69], [0.792, 3.009, 8.744], [7.914, 2.068, 6.469], [8.447, 5.785, 8.602], [2.76, 0.124, 5.729], [0.438, 2.083, 5.959], [8.839, 6.759, 9.828], [2.792, 8.955, 5.315], [9.974, 6.434, 13.354], [9.385, 8.271, 9.423], [0.374, 6.276, 12.005], [7.553, 7.04, 10.757], [1.232, 7.603, 11.792], [0.823, 3.657, 5.574], [4.105, 8.366, 10.861], [5.982, 1.054, 9.926], [7.788, 9.839, 10.841], [8.077, 1.913, 11.262], [1.673, 1.72, 11.312], [3.788, 9.513, 8.116], [1.086, 4.467, 8.025], [6.609, 2.054, 5.464], [2.963, 7.455, 6.146], [3.205, 8.756, 12.152], [4.731, 3.863, 5.839], [5.529, 4.764, 10.63], [4.311, 5.38, 9.705], [4.02, 1.155, 5.31], [2.686, 4.32, 11.842], [1.191, 9.536, 13.817], [7.659, 8.26, 13.267], [8.201, 5.135, 7.146], [9.337, 1.757, 5.716], [6.716, 5.608, 6.576], [0.116, 1.986, 11.762], [8.079, 3.522, 7.173], [2.84, 0.066, 7.348], [6.01, 0.874, 8.339], [4.131, 6.933, 10.15], [5.057, 2.26, 5.997], [9.622, 5.495, 6.375], [9.54, 1.923, 10.551], [5.466, 4.872, 12.278], [3.342, 8.028, 7.623], [1.396, 0.926, 5.269], [5.08, 5.308, 6.564], [1.495, 9.204, 12.239], [9.228, 5.236, 14.219], [7.493, 1.018, 7.66], [1.958, 0.168, 11.514], [8.879, 0.822, 14.877], [1.676, 6.366, 6.163], [2.98, 4.632, 10.252], [6.946, 0.695, 11.168], [9.846, 3.119, 9.511], [4.261, 6.503, 5.766], [3.678, 9.45, 9.732], [8.276, 5.987, 15.293], [0.707, 5.04, 6.512], [9.337, 9.592, 10.372], [0.707, 1.94, 7.541], [5.912, 3.647, 13.184], [5.08, 1.998, 7.609], [1.268, 4.95, 12.228], [9.253, 4.241, 21.996], [7.18, 9.813, 17.562], [10.507, 6.664, 18.376], [4.001, 1.654, 23.101], [7.501, 1.655, 23.103], [4.58, 7.87, 17.86], [5.75, 5.603, 23.476], [4.079, 7.468, 19.769], [2.523, 9.449, 19.86], [4.612, 3.615, 17.449], [8.691, 1.625, 18.285], [9.309, 0.312, 16.857], [0.497, 8.377, 21.72], [9.254, 2.798, 23.525], [4.001, 8.376, 21.717], [5.252, 5.996, 16.138], [5.534, 9.35, 19.918], [4.005, 5.655, 21.517], [2.753, 3.339, 14.891], [0.352, -0.161, 18.1], [7.495, 8.375, 21.718], [9.246, 9.489, 22.003], [7.499, 5.656, 21.517], [9.246, 0.355, 23.475], [0.678, 1.512, 16.207], [1.688, 5.493, 18.616], [5.749, 9.493, 22.006], [7.506, 3.126, 21.709], [2.25, 2.796, 23.519], [0.73, 8.508, 18.955], [5.518, 1.713, 19.256], [5.639, 0.512, 16.378], [9.188, 3.652, 19.925], [0.501, 5.657, 21.516], [5.754, 4.243, 21.994], [5.75, 0.358, 23.482], [0.498, 6.9, 23.106], [9.18, 8.878, 19.742], [4.0, 6.901, 23.106], [4.008, -0.015, 17.432], [9.245, 8.044, 23.53], [3.859, 5.585, 18.786], [7.458, 2.834, 19.351], [2.165, 4.035, 19.921], [5.846, 5.572, 18.128], [0.499, 1.653, 23.1], [2.249, 5.601, 23.472], [4.003, 3.125, 21.707], [2.249, 0.354, 23.473], [0.497, 0.406, 21.516], [3.57, 8.473, 15.023], [7.296, 8.475, 19.155], [7.496, 6.9, 23.107], [2.213, 5.475, 16.648], [1.231, 3.434, 15.989], [2.249, 9.488, 22.001], [3.419, 7.164, 16.426], [4.049, 3.34, 19.269], [3.869, 5.042, 12.681], [5.829, 4.165, 19.89], [2.733, 1.754, 19.165], [7.521, 6.946, 17.79], [4.007, 0.406, 21.518], [2.249, 8.044, 23.528], [4.048, 0.272, 19.366], [7.35, 4.187, 17.876], [7.497, 0.406, 21.519], [0.501, 3.126, 21.705], [5.746, 8.047, 23.535], [2.253, 4.24, 21.994], [9.25, 5.603, 23.474], [5.752, 2.8, 23.52], [0.427, 2.151, 19.394], [6.373, 2.196, 15.625], [6.172, 9.677, 15.073], [2.077, 7.087, 19.762], [6.265, 0.713, 12.596], [9.442, 9.451, 13.919], [9.224, 8.942, 15.989], [6.128, 6.264, 12.768], [4.046, 0.763, 15.046], [4.766, 3.811, 15.272], [0.514, 3.875, 17.886], [9.167, 5.3, 17.326], [7.585, 2.28, 13.788], [1.895, 8.311, 17.225], [6.014, 6.861, 19.744], [7.13, 7.841, 15.78], [4.634, 9.864, 13.593], [10.227, 9.459, 11.723], [2.236, 10.224, 16.024], [2.676, 2.714, 12.099]]}, "run_times": ["melt and quench of 2 cells with the learned potential PET-MAD, 64 runs (164 atoms): 1,919 to 4,267 s each on 4 vCPUs (AMD EPYC, Intel Xeon).", "r²SCAN relaxation in VASP, 128 runs (164 atoms): 941 to 3,904 s each on 16 vCPUs (AMD EPYC, Intel Xeon).", "HSE06 single point in VASP, 4 runs (164 atoms): 1,253 to 2,311 s each on 16 vCPUs (AMD EPYC, Intel Xeon)."]}